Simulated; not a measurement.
{"series": "A radical breaks one of a surface atom's bonds (the etchant: H; the surface: 4H-SiC(0001), with one H on each top Si atom; the site: 1; the bond: to *C (a back bond); the atom's end groups: H₃; the atom's bonds to the solid: 1; the earlier steps: 2 × H₂)", "what_changes": "the atom that the radical attacks", "about": "These values are gathered from the members' own records, and the series may have further members that aren't given here. A pair of members is compared in the methods that have both. The methods disagree on it if two put it in opposite orders, each by more than any stated margin, and it's otherwise too close to tell if one is within that margin. Signs are counted likewise. A percentage is null where the mean size is within the margin. Agreement between methods doesn't show that they're right.", "quantities": [{"quantity": "the reaction energy, in eV", "methods_and_checks": [{"for": ["its neighbour"], "about": "Plane-wave PAW DFT on slabs in VASP 6.6.1, with no zero-point terms. A learned potential proposed the structures, r²SCAN+rVV10 converged them, and any other method is a single point on those. For five abstractions of H from silanes and germane by H or Br atoms in the gas, whose measured activation energies are 0.03 to 0.22 eV, r²SCAN+rVV10 and HSE06-D3(BJ) gave no barrier, and CCSD(T) on r²SCAN+rVV10's paths was 67% too low, so all missed our mark. The highest step of one atom's removal didn't predict the measured activation energies of eight whole etches of Si and SiO₂, and missed our mark. Three of those, all by halogens or their atoms, had a stage for which no path to a stable product was found, and the other five were off by 0.8 eV on average (about 80%). These checks, and any counts of repeated searches, are from calculations in our DFT code, another code. The quickest 26 of 28 steps that were searched afresh in both codes had the same sort of outcome, though in one a search found only a part of the path. Their r²SCAN+rVV10 barriers and other energies differed by a mean 0.018 eV (under 2%), and by at most 0.05 eV but for two reaction energies (0.13 and 0.28 eV), whose searches probably found different products. The other 2 weren't compared. RPBE has no dispersion term, so can put a state that dispersion binds, as it does a large adsorbed molecule, far too high. The methods' agreement is therefore also counted without it."}, {"for": ["the reacting one"], "about": "Plane-wave PAW DFT on slabs in VASP 6.6.1, with no zero-point terms. A learned potential proposed the structures, r²SCAN+rVV10 converged them, and any other method is a single point on those. For five abstractions of H from silanes and germane by H or Br atoms in the gas, whose measured activation energies are 0.03 to 0.22 eV, r²SCAN+rVV10 and HSE06-D3(BJ) gave no barrier, and CCSD(T) on r²SCAN+rVV10's paths was 67% too low, so all missed our mark. The highest step of one atom's removal didn't predict the measured activation energies of eight whole etches of Si and SiO₂, and missed our mark. Three of those, all by halogens or their atoms, had a stage for which no path to a stable product was found, and the other five were off by 0.8 eV on average (about 80%). These checks, and any counts of repeated searches, are from calculations in our DFT code, another code. The quickest 26 of 28 steps that were searched afresh in both codes had the same sort of outcome, though in one a search found only a part of the path. Their r²SCAN+rVV10 barriers and other energies differed by a mean 0.018 eV (under 2%), and by at most 0.05 eV but for two reaction energies (0.13 and 0.28 eV), whose searches probably found different products. The other 2 weren't compared. RPBE has no dispersion term, so can put a state that dispersion binds, as it does a large adsorbed molecule, far too high. The methods' agreement is therefore also counted without it. A value “on a cluster” is a hybrid's on the slab, corrected to the named method on a cluster that is cut from it, and so isn't independent of that hybrid's."}], "members": [{"member": "its neighbour", "note": "Its own record lists a doubt. Earlier steps left its group in a pit, and the value includes the relief of any strain there.", "r²SCAN+rVV10": -2.05, "HSE06-D3(BJ)": -1.69, "rev-vdW-DF2": -2.02, "RPBE": -2.64}, {"member": "the reacting one", "note": "Its own record lists a doubt. Earlier steps left its group in a pit, and the value includes the relief of any strain there.", "r²SCAN+rVV10": -2.11, "HSE06-D3(BJ)": -1.64, "rev-vdW-DF2": -2.1, "RPBE": -2.81, "ωB97M-V on a cluster": -1.7}], "agreement": {"margin": 0.03, "all methods but RPBE and ωB97M-V on a cluster": {"on_each_member's_sign": {"agree": 2, "disagree": 0}, "on_each_pair's_order": {"agree": 0, "disagree": 1}}, "all methods": {"on_each_member's_sign": {"agree": 2, "disagree": 0}, "on_each_pair's_order": {"agree": 0, "disagree": 1}}, "HSE06-D3(BJ) against r²SCAN+rVV10": {"on_each_member's_sign": {"agree": 2, "disagree": 0}, "on_each_pair's_order": {"agree": 0, "disagree": 1}, "mean_difference": 0.415, "mean_absolute_difference_as_percent_of_the_mean_size": 20.0, "mean_absolute_difference_in_changes_between_members_as_percent_of_their_mean_size": 183.3}, "rev-vdW-DF2 against r²SCAN+rVV10": {"on_each_member's_sign": {"agree": 2, "disagree": 0}, "on_each_pair's_order": {"agree": 1, "disagree": 0}, "mean_difference": 0.02, "mean_absolute_difference_as_percent_of_the_mean_size": 1.0, "mean_absolute_difference_in_changes_between_members_as_percent_of_their_mean_size": 33.3}, "RPBE against r²SCAN+rVV10": {"on_each_member's_sign": {"agree": 2, "disagree": 0}, "on_each_pair's_order": {"agree": 1, "disagree": 0}, "mean_difference": -0.645, "mean_absolute_difference_as_percent_of_the_mean_size": 31.0, "mean_absolute_difference_in_changes_between_members_as_percent_of_their_mean_size": 183.3}}}]}